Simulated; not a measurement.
{"formula": "Mg2Pt5Sb", "space_group": "Pbam", "property": "Bader charges", "method": {"name": "r²SCAN, with Bader's analysis of the density", "program": "our DFT code", "known_error": "In our tests on over 100 crystals, our DFT code's and VASP's mean charges of an element differed by 0.01 e in the median, and by about 0.3 e at most, in perchlorates, where our DFT code's match a calculation with all the electrons."}, "notes": ["A Bader charge is not an oxidation state: in a salt it's usually smaller, and in an alloy it also counts how the atoms share the space.", "Our own script averages the atoms' charges, and gives any maximum of the density on a bond between two like atoms of a non-metal or metalloid to those atoms.", "Electrons between the atoms, as in an electride, count as an atom's unless the density has a maximum there.", "The values leave out spin–orbit coupling."], "structure": {"cell": {"a": 5.665, "b": 11.093, "c": 4.058}, "sites": [["Mg", "4g", 0.1951, 0.1416, 0], ["Pt", "2b", 0, 0, 0.5], ["Pt", "4g", 0.2234, 0.3849, 0], ["Pt", "4h", 0.0431, 0.7449, 0.5], ["Sb", "2d", 0, 0.5, 0.5]], "relaxed_in": "r²SCAN", "starting_structure": "a calculated one from the Alexandria database"}, "values": {"mean_charges_e": {"Mg": 1.66, "Pt": -0.8, "Sb": 0.66}, "mean_basin_volumes_Å3": {"Mg": 5.0, "Pt": 20.1, "Sb": 16.9}}, "ground_state": {"method": "r²SCAN", "program": "our DFT code", "energy_above_hull_meV_per_atom": 0, "magnetic_order": "none"}, "run_times": {"this_property": ["Our DFT code, r²SCAN single point with Bader charges (16 atoms, 378 k-points): 17 s on 16 vCPUs (AMD EPYC)."]}}